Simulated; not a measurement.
{"formula": "FrNaCl2", "space_group": "P4/nmm", "property": "relaxed structure and formation energy", "method": {"name": "r²SCAN+rVV10", "program": "dft", "known_error": "On compounds with a large volume per atom in our tests, it missed measured formation enthalpies by 0.06 eV per atom and volumes by 1.7% on average."}, "notes": ["A learned potential took the relaxation's first steps, and DFT finished it. No distortion of lower symmetry was looked for, except any that an order of spins or orbitals brings, so the crystal may be unstable against one.", "The values with spin–orbit coupling rest on a further run, with no atom moved. All the others leave it out.", "The hull is built from a list of measured and predicted phases of these elements, in the same method. Most of those were relaxed by a learned potential and then loosely by DFT, which in a few left the potential's cell as it was.", "A label such as Cl1 counts that element's sites, in the structure's order.", "The formation energy is relative to bcc Fr (a calculated form, as the solid has never been made), bcc Na and Cl₂ molecules.", "Our list of phases has no other structure of this formula, so none was compared.", "Nearly all the compounds of Fr from which the hull is built are copies of like elements' compounds, so a missing competing phase is likelier than usual.", "Francium has no stable isotope, so this crystal is radioactive.", "The gap of a halide in r²SCAN+rVV10 is typically 25 to 35% too narrow, by our tests."], "structure": {"origin_choice": 2, "cell": {"a": 5.131, "c": 9.939}, "sites": [["Fr", "2c", 0.25, 0.25, 0.3047], ["Na", "2c", 0.25, 0.25, 0.9155], ["Cl", "2a", 0.75, 0.25, 0], ["Cl", "2c", 0.25, 0.25, 0.6522]], "relaxed_in": "r²SCAN+rVV10", "before_relaxation": {"source": "a guess, made by putting other elements into another crystal's structure, with its cell estimated from like compounds, by learned potentials and a fit to DFT's volumes", "space_group": "P4/nmm", "origin_choice": 2, "cell": {"a": 5.192, "c": 10.091}, "sites": [["Fr", "2c", 0.25, 0.25, 0.3051], ["Na", "2c", 0.25, 0.25, 0.9146], ["Cl", "2a", 0.75, 0.25, 0], ["Cl", "2c", 0.25, 0.25, 0.651]]}}, "values": {"formation_energy_eV_per_atom": -2.167, "energy_above_hull_meV_per_atom": 39, "band_gap_eV": 5.22, "gap_is_direct": false, "least_direct_gap_eV": 5.26, "density_g_per_cm3": 4.02, "volume_Å3_per_atom": 32.7, "magnetic_order": "none", "formation_energy_with_spin_orbit_eV_per_atom": -2.167, "band_gap_with_spin_orbit_eV": 5.13, "least_direct_gap_with_spin_orbit_eV": 5.16, "dimensions_of_bonding": 3, "is_polar": false, "nearest_neighbours_Å": {"Na–Cl": 2.62, "Fr–Cl": 3.45}, "neighbours": {"Fr": "9 Cl (1 at 3.45, 4 at 3.65 and 4 at 3.97 Å) and 1 Na at 3.87 Å", "Na": "5 Cl (1 at 2.62 and 4 at 2.70 Å) [NaCl₅ square pyramid]", "Cl1": "4 Na at 2.70 Å and 4 Fr at 3.97 Å", "Cl2": "1 Na at 2.62 Å and 5 Fr (1 at 3.45 and 4 at 3.65 Å)"}, "shortest_distances_of_other_pairs_Å": {"Na–Na": 4.0}, "lowest_mixture_of_other_formulas": [{"formula": "FrCl", "space_group": "Pm-3m", "share_of_atoms": 0.5, "formation_energy_eV_per_atom": -2.266, "structure_is_by_analogy": true}, {"formula": "NaCl", "space_group": "Fm-3m", "share_of_atoms": 0.5, "formation_energy_eV_per_atom": -2.147, "structure_is_from": "the Materials Project"}], "energy_above_that_mixture_meV_per_atom": 39}, "notes_on_the_results": {"notes": ["Through its 5 Cl, Na shares edges with 4 Na, and corners with 4 Na (Na–Cl–Na 144°). That count leaves out Fr.", "The relaxed crystal is itself among the listed phases, one built by analogy with a form of CsLiCl₂.", "No moments survive from a start with parallel spins.", "The band gap is indirect, from M to Γ. The least direct gap lies at Γ."]}, "run_times": {"relaxation_and_ground_state": ["The learned potential PET-MAD, first guess at the structure, which DFT may not use (8 atoms): 11 s on 4 vCPUs (AMD EPYC).", "r²SCAN+rVV10 single point, 3 runs (8 atoms): from 16 s (32 k-points) to 49 s (36 k-points, spin-polarised) on 4 vCPUs (Intel Xeon), summing to 97 s.", "r²SCAN+rVV10 relaxation (8 atoms, 36 k-points, 6 steps): 81 s on 4 vCPUs (Intel Xeon).", "r²SCAN+rVV10 single point with band energies, 2 runs (8 atoms, 75 k-points): 25 s (bands at 10 k-points) and 26 s (bands at 44 k-points) on 4 vCPUs (Intel Xeon).", "r²SCAN+rVV10+SOC single point with band energies (8 atoms, 32 k-points, bands at 12 k-points): 34 s on 16 vCPUs (Intel Xeon).", "Together these used 25 vCPU-minutes."]}}